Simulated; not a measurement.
{"formula": "C9H21P", "space_group": "P-1", "property": "point defect", "of": {"defect": "N on C's site", "site": ["C", "2i", 0.2216, 0.3258, 0.4367]}, "method": {"name": "HSE06 supercell at one k-point, with the atoms held where r²SCAN+rVV10 left them after a search in PBEsol, and corrected for its size", "program": "VASP 6.6.1, with our DFT code for the band gap and the permittivities, and pydefect 0.10.1 for the correction"}, "notes": ["Only the nearest neighbours are listed, so longer bonds may be left out.", "The remaining notes are on the crystal's structure and ground state.", "In a crystal of molecules, the gap in r²SCAN+rVV10 was typically 35 to 45% narrower than by G₀W₀ in our tests."], "caution": "Some of these results are doubtful; see the notes after them.", "structure": {"cell": {"a": 5.468, "b": 7.825, "c": 11.693, "alpha": 95.89, "beta": 94.71, "gamma": 93.36}, "sites": [["C", "2i", 0.0079, 0.0949, 0.2414], ["C", "2i", 0.0288, 0.5384, 0.7519], ["C", "2i", 0.2216, 0.3258, 0.4367], ["C", "2i", 0.2255, 0.3823, 0.9109], ["C", "2i", 0.2385, 0.5419, 0.8469], ["C", "2i", 0.2491, 0.1015, 0.1844], ["C", "2i", 0.2559, 0.1855, 0.517], ["C", "2i", 0.2821, 0.9336, 0.1106], ["C", "2i", 0.4727, 0.2291, 0.6078], ["H", "2i", -0.0003, -0.0153, 0.2921], ["H", "2i", 0.0269, 0.4191, 0.6936], ["H", "2i", 0.0557, 0.3728, 0.9535], ["H", "2i", 0.0864, 0.1637, 0.559], ["H", "2i", 0.1484, 0.9298, 0.8245], ["H", "2i", 0.1494, 0.4636, 0.2112], ["H", "2i", 0.1392, 0.9101, 0.0386], ["H", "2i", 0.2057, 0.4498, 0.4879], ["H", "2i", 0.2356, 0.6579, 0.9078], ["H", "2i", 0.228, 0.2658, 0.8509], ["H", "2i", 0.2549, 0.2079, 0.1305], ["H", "2i", 0.2826, 0.0634, 0.4665], ["H", "2i", 0.2698, 0.8238, 0.161], ["H", "2i", 0.3798, 0.3826, 0.9764], ["H", "2i", 0.3843, 0.3419, 0.389], ["H", "2i", 0.4041, 0.129, 0.2505], ["H", "2i", 0.4146, 0.5532, 0.8088], ["H", "2i", 0.3564, 0.7546, 0.4335], ["H", "2i", 0.4604, 0.9352, 0.0749], ["H", "2i", 0.4501, 0.3495, 0.661], ["H", "2i", 0.4913, 0.1272, 0.6645], ["P", "2i", 0.0636, 0.7163, 0.6607]], "relaxed_in": "r²SCAN+rVV10", "starting_structure": "a measured one from the Crystallography Open Database"}, "values": {"host_band_gap_eV": 5.62, "stable_charges": [1, 0, -1], "transition_levels": [{"charges": "+1/0", "above_valence_band_eV": 2.47, "below_conduction_band_eV": 3.14}, {"charges": "0/-1", "above_valence_band_eV": 3.05, "below_conduction_band_eV": 2.56}]}, "ground_state": {"method": "r²SCAN+rVV10", "program": "our DFT code", "energy_above_hull_meV_per_atom": 45, "magnetic_order": "none"}, "notes_on_the_results": {"notes": ["Charges from +1 to −1 were calculated, in a supercell of 124 atoms whose images lie 9.3 Å apart. There, at one mean-value k-point, away from Γ, VASP relaxed 13 defect structures with PBEsol, and then, with r²SCAN+rVV10, the best at each charge that the defect held. A relaxation stops, often at its first step in the second functional, once it is predicted to gain under 4 meV more in the first or 8 meV in the second, and that gain is counted. One that runs out of steps may have up to 50 meV left. The size correction (after Kumagai and Oba) uses a static permittivity of 2.5 to 2.7 by axis. Of three sites it is on the one that is lowest at a charge of +1, by 0.65 and 0.93 eV in PBEsol. Its other charges were started only there, and on another site its levels may differ. Of the nine sites that C has, only three were calculated.", "VASP then ran HSE06 on three of the defect's structures and on the perfect cell, with the atoms held. Those are the states that were stable in r²SCAN or might become so, and the hybrid hasn't tested any other charge. The valence-band top is the perfect cell's highest level, moved by r²SCAN's step from its k-point to the true top, and the gap of 5.6 eV is HSE06's by our DFT code.", "As the Fermi level rises through the gap, the defect's charge goes from +1 to 0, then −1. (+1/0) lies 2.47 eV above the valence-band top and 3.14 eV below the conduction-band bottom. (0/−1) lies 3.05 eV above the valence-band top and 2.56 eV below the conduction-band bottom.", "Counting from the valence-band top, the study from r²SCAN+rVV10's energies, in the same gap, has (+1/0) at 2.26 eV; (0/−1) at 2.99 eV.", "At a charge of +1, it has 2 H at 1.04 Å, where C had 2 H at 1.10 Å, and lies 0.3 Å off the site. At a charge of 0, with one unpaired electron and 71% of the atoms' spin on one P, it has 2 H at 1.02 Å, where C had 2 H at 1.10 Å, and lies 0.7 Å off the site, and 3 H atoms have moved 0.6 to 0.8 Å off their sites. At a charge of −1, it has 1 H at 1.03 Å, where C had 2 H at 1.10 Å (of which 1 H is now 2.25 Å away), and lies 0.9 Å off the site, and 2 H atoms have moved 2.3 to 2.7 Å off their sites.", "At a charge of +1 and −1 at least one starting structure didn't settle, or rearranged the whole cell, and is left out.", "HSE06 often makes so wide a gap too narrow, by a few tenths of an eV or, in the widest, by over 2 eV, so levels may lie further from one edge or both than is given, and one just inside the true gap may be missed.", "The remaining notes are on the crystal's structure and ground state.", "Its volume ends 7% smaller than in the measured structure from which it began. The calculation leaves out thermal and zero-point expansion."], "on_the_method": {"known_error": "Twenty donors' levels were 0.13 eV from measured ones on average, but the eight deeper than 0.1 eV were 0.3 off and the worst 1.2."}}, "run_times": {"this_property": ["Our DFT code, r²SCAN single point, 2 runs (62 atoms): 4 s (20 k-points) and 12 s (80 k-points) on 16 vCPUs (AMD EPYC).", "Our DFT code, r²SCAN single point with band energies, 4 runs (62 atoms): from 7 s (50 k-points, bands at 4 k-points) to 16 s (20 k-points, bands at 107 k-points) on 16 vCPUs (AMD EPYC), summing to 45 s.", "Our DFT code, HSE06 single point with band energies (62 atoms, 12 k-points, bands at 3 k-points): 3.7 min on 16 vCPUs (Intel Xeon).", "Our DFT code, r²SCAN DFPT Γ-point phonons, permittivity and Born charges with their ground state (62 atoms, 20 k-points, further k-points of its own for the field's response): 2.5 min on 16 vCPUs (Intel Xeon).", "pydefect, finite-size charge corrections, 15 runs: 2 to 3 s each on 4 vCPUs (AMD EPYC), summing to 40 s.", "Its runs, timed or not, include those on the perfect crystal, and the semilocal search for the defect's structures."]}}